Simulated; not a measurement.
{"formula": "Na2Mg(CO3)2", "space_group": "R-3", "property": "relaxed structure and ground state", "method": {"name": "revPBE", "program": "dft", "in_general": "The crystal is relaxed with density functional theory in a plane-wave PAW code, using revPBE, a GGA functional, with spin. DFT starts from a learned potential's guess (PET-MAD or PET-OMat) where that lies near the starting structure, and from the starting structure too where the guess goes far. A few collinear magnetic orders are tried wherever a moment survives, and the relaxation keeps the starting symmetry unless such an order lowers it. All this is at 0 K, for perfectly ordered crystals, without zero-point energy, spin–orbit coupling, a Hubbard U or long-range dispersion forces."}, "values": {"volume_Å3_per_atom": 11.44, "density_g_per_cm3": 2.51, "formation_energy_eV_per_atom": -1.761, "band_gap_eV": 4.52, "least_direct_gap_eV": 4.54, "magnetic_order": "none"}, "structure": {"cell": {"a": 5.052, "c": 17.083}, "sites": [["Na", "6c", 0, 0, 0.2051], ["Mg", "3a", 0, 0, 0], ["C", "6c", 0, 0, 0.4084], ["O", "18f", 0.0454, 0.4587, 0.2571]], "relaxed_in": "revPBE", "starting_structure": "a measured one from the Crystallography Open Database", "before_relaxation": {"space_group": "R-3", "cell": {"a": 4.942, "c": 16.406}, "sites": [["Na", "6c", 0, 0, 0.196], ["Mg", "3a", 0, 0, 0], ["C", "6c", 0, 0, 0.41], ["O", "18f", 0.0403, 0.4657, 0.2567]]}}, "measured": ["Measured at an unlisted temperature: a = 4.942 Å and c = 16.406 Å (American Mineralogist 58, 211, 1973; COD 9000298). The relaxed volume is 8.8% larger. In the measured cell, the relaxed fractional coordinates put every atom within 0.15 Å of its measured place. One Na atom's 3 nearest Na in the measured crystal lie at a mean of 3.01 Å, and in the relaxed one the same atoms lie at a mean of 3.20 Å. Either the calculation or the measurement may be at fault, since published coordinates are often much less sure than the cell."], "notes_on_the_results": {"notes": ["Relaxed Na₂Mg(CO₃)₂: space group R-3, 11 atoms in the primitive cell, 11.44 Å³ per atom, 2.51 g/cm³", "Neighbours: Na has 9 O (3 at 2.38, 3 at 2.77 and 3 at 2.99 Å). Mg has 6 O at 2.13 Å [MgO₆ octahedron, angles 87 to 93°]. C has 3 O at 1.30 Å. O has 1 C at 1.30 Å, 1 Mg at 2.13 Å and 3 Na (1 at 2.38, 1 at 2.77 and 1 at 2.99 Å). The shortest Na–C distance is 3.06 Å, Na–Na 3.20 Å and Na–Mg 3.50 Å.", "Formation energy: −1.761 eV per atom, from bcc Na (space group Im-3m), hcp Mg (space group P6_3/mmc), graphite (space group P6_3/mmc) and O₂ molecules.", "Magnetism: no moments survive from a start with parallel spins.", "Band gap (revPBE): 4.52 eV, indirect, from the zone-boundary point k = (0.5, 0, 0.5) to Γ. The least direct gap is 4.54 eV, at Γ. Here k is in the reciprocal axes of the conventional cell."]}, "run_times": {"this_calculation": ["revPBE single point, 2 runs (11 atoms): 8 s (98 k-points, spin-polarised) and 8 s (320 k-points) on 4 vCPUs (Intel Xeon).", "revPBE relaxation (11 atoms, 98 k-points, 8 steps): 9 s on 4 vCPUs (Intel Xeon).", "revPBE single point with band energies, 2 runs (11 atoms, 81 k-points): 5 s (bands at 25 k-points) and 7 s (bands at 91 k-points) on 4 vCPUs (Intel Xeon).", "Together these used 2.5 vCPU-minutes."]}}